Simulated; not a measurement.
{"series": "Na through sheets with one chalcogen vacancy in the upper face", "what_changes": "the sheet", "about": "These values are gathered from the members' own records, and the series may have further members that aren't given here. A pair of members is compared in the methods that have both. The methods disagree on it if two put it in opposite orders, each by more than any stated margin, and it's otherwise too close to tell if one is within that margin. Signs are counted likewise. A percentage is null where the mean size is within the margin. Agreement between methods doesn't show that they're right.", "quantities": [{"quantity": "the barrier for one neutral atom to pass through, from where it lands on the upper face (0 where it falls into the opening; a low one can hide a deep trap, as it leaves out the energy to get away), in eV", "methods_and_checks": ["Plane-wave PAW DFT in our DFT code, on a neutral, free-standing sheet. r²SCAN+rVV10 (in TaS₂ and NbS₂, rev-vdW-DF2) relaxed the minima and paths, which the learned potential PET-MAD-S 1.6 proposed, and the other functionals are single points at its structures. The barriers are unchecked, as we found no measured one for a metal's passage through a known opening. Against related measurements, mostly on supported sheets or bulk crystals, r²SCAN+rVV10 missed two of our marks. Taking a top under the free atom's energy plus 0.3 eV as passable, it gave 4 of 5 reported outcomes (3 of them inferred with DFT's help), but not the only one that was blocked, Au at bilayer silica. For K on graphene it gave a binding 46% (0.46 eV) stronger, and a height just over 7% lower, than those on graphite, against marks of 25% and 7%. It met our marks on 6 bond lengths in graphene's holes (1.2% off on average; 4 are EXAFS fits of N-doped carbon powders) and on adatoms' sites and magnetism (5 of 6 right, but not Co's site). The search can miss a lower path or minimum. A second one, with other random starts and twice the effort, moved 5 of 58 random cases' barriers by over 0.1 eV: one down by 0.4 eV (53%), and four up by 8 to 14%. Another learned potential led DFT to a barrier over 0.1 eV lower in 2 of 27 (by 4 to 5%), and to such a deeper minimum in 1 of 28 (by 7% of its binding). Cells about twice as large moved 10 barriers by 0.05 eV on average (1.5% of their mean, but 45% of the smallest), and their binding energies by up to 7%, though the cases that depend most on the k-mesh weren't among them. In 4 cases VASP, on the same structures, differed by up to 0.02 eV in the barrier (at most 8%) and up to 0.13 eV in the binding energy (29% of that one)."], "members": [{"member": "monolayer 1H-MoSe₂", "r²SCAN+rVV10": 5.75, "HSE06+rVV10": 5.55, "rev-vdW-DF2": 5.59, "RPBE": 5.71}, {"member": "monolayer 1H-MoS₂", "r²SCAN+rVV10": 7.7, "HSE06+rVV10": 7.48, "rev-vdW-DF2": 7.5, "RPBE": 7.69}, {"member": "monolayer 1H-MoTe₂", "note": "On the way from below the atom meets a trap, out of which it has to climb about 3.8 eV in r²SCAN+rVV10, more than the barrier from that side.", "r²SCAN+rVV10": 3.96, "HSE06+rVV10": 3.63, "rev-vdW-DF2": 3.96, "RPBE": 4.01}, {"member": "monolayer 1H-NbS₂", "rev-vdW-DF2": 4.27, "r²SCAN+rVV10": 4.41, "RPBE": 4.14}, {"member": "monolayer 1H-TaS₂", "rev-vdW-DF2": 4.64, "r²SCAN+rVV10": 4.71, "RPBE": 4.54}, {"member": "monolayer 1H-WSe₂", "r²SCAN+rVV10": 6.28, "HSE06+rVV10": 6.28, "rev-vdW-DF2": 6.15, "RPBE": 6.32}, {"member": "monolayer 1H-WS₂", "r²SCAN+rVV10": 8.64, "HSE06+rVV10": 8.63, "rev-vdW-DF2": 8.49, "RPBE": 8.76}, {"member": "monolayer 1T-HfS₂", "r²SCAN+rVV10": 3.53, "HSE06+rVV10": 3.61, "rev-vdW-DF2": 3.17, "RPBE": 3.25}, {"member": "monolayer 1T-PtSe₂", "r²SCAN+rVV10": 2.92, "HSE06+rVV10": 2.82, "rev-vdW-DF2": 2.83, "RPBE": 2.76}, {"member": "monolayer 1T-PtS₂", "r²SCAN+rVV10": 3.39, "HSE06+rVV10": 3.42, "rev-vdW-DF2": 3.23, "RPBE": 3.21}, {"member": "monolayer 1T-SnS₂", "note": "A trap lies on the path, out of which the atom has to climb about 1.8 eV in r²SCAN+rVV10, more than the barrier from above.", "r²SCAN+rVV10": 1.58, "HSE06+rVV10": 1.63, "rev-vdW-DF2": 1.34, "RPBE": 1.12}, {"member": "monolayer 1T-TiS₂", "r²SCAN+rVV10": 3.99, "HSE06+rVV10": 3.94, "rev-vdW-DF2": 3.72, "RPBE": 3.76}, {"member": "monolayer 1T-ZrS₂", "note": "A trap lies on the path, out of which the atom has to climb about 3.1 eV in r²SCAN+rVV10, more than the barrier from above.", "r²SCAN+rVV10": 2.88, "HSE06+rVV10": 2.73, "rev-vdW-DF2": 2.69, "RPBE": 2.62}, {"member": "monolayer GaS", "r²SCAN+rVV10": 3.14, "HSE06+rVV10": 3.1, "rev-vdW-DF2": 2.95, "RPBE": 3.02}, {"member": "monolayer GaSe", "r²SCAN+rVV10": 2.95, "HSE06+rVV10": 2.99, "rev-vdW-DF2": 2.76, "RPBE": 2.94}, {"member": "monolayer InSe", "r²SCAN+rVV10": 2.04, "HSE06+rVV10": 2.08, "rev-vdW-DF2": 1.92, "RPBE": 2.08}], "agreement": {"margin": 0.1, "all methods": {"on_each_member's_sign": {"agree": 16, "disagree": 0}, "on_each_pair's_order": {"agree": 113, "disagree": 1, "too_close_to_tell": 6}}, "rev-vdW-DF2 against r²SCAN+rVV10": {"on_each_member's_sign": {"agree": 16, "disagree": 0}, "on_each_pair's_order": {"agree": 115, "disagree": 0, "too_close_to_tell": 5}, "mean_difference": -0.166, "mean_absolute_difference_as_percent_of_the_mean_size": 3.9, "mean_absolute_difference_in_changes_between_members_as_percent_of_their_mean_size": 4.2}, "RPBE against r²SCAN+rVV10": {"on_each_member's_sign": {"agree": 16, "disagree": 0}, "on_each_pair's_order": {"agree": 114, "disagree": 0, "too_close_to_tell": 6}, "mean_difference": -0.121, "mean_absolute_difference_as_percent_of_the_mean_size": 3.6, "mean_absolute_difference_in_changes_between_members_as_percent_of_their_mean_size": 8.3}, "HSE06+rVV10 against r²SCAN+rVV10": {"on_each_member's_sign": {"agree": 14, "disagree": 0}, "on_each_pair's_order": {"agree": 86, "disagree": 0, "too_close_to_tell": 5}, "mean_difference": -0.0614, "mean_absolute_difference_as_percent_of_the_mean_size": 2.3, "mean_absolute_difference_in_changes_between_members_as_percent_of_their_mean_size": 5.9}}}, {"quantity": "the atom's binding energy in the deepest minimum that was found at the opening with the sheet's atoms in their places, from the free atom (positive where it binds), in eV", "methods_and_checks": ["Plane-wave PAW DFT in our DFT code, on a neutral, free-standing sheet. r²SCAN+rVV10 (in TaS₂ and NbS₂, rev-vdW-DF2) relaxed the minima and paths, which the learned potential PET-MAD-S 1.6 proposed, and the other functionals are single points at its structures. The barriers are unchecked, as we found no measured one for a metal's passage through a known opening. Against related measurements, mostly on supported sheets or bulk crystals, r²SCAN+rVV10 missed two of our marks. Taking a top under the free atom's energy plus 0.3 eV as passable, it gave 4 of 5 reported outcomes (3 of them inferred with DFT's help), but not the only one that was blocked, Au at bilayer silica. For K on graphene it gave a binding 46% (0.46 eV) stronger, and a height just over 7% lower, than those on graphite, against marks of 25% and 7%. It met our marks on 6 bond lengths in graphene's holes (1.2% off on average; 4 are EXAFS fits of N-doped carbon powders) and on adatoms' sites and magnetism (5 of 6 right, but not Co's site). The search can miss a lower path or minimum. A second one, with other random starts and twice the effort, moved 5 of 58 random cases' barriers by over 0.1 eV: one down by 0.4 eV (53%), and four up by 8 to 14%. Another learned potential led DFT to a barrier over 0.1 eV lower in 2 of 27 (by 4 to 5%), and to such a deeper minimum in 1 of 28 (by 7% of its binding). Cells about twice as large moved 10 barriers by 0.05 eV on average (1.5% of their mean, but 45% of the smallest), and their binding energies by up to 7%, though the cases that depend most on the k-mesh weren't among them. In 4 cases VASP, on the same structures, differed by up to 0.02 eV in the barrier (at most 8%) and up to 0.13 eV in the binding energy (29% of that one)."], "members": [{"member": "monolayer 1H-MoSe₂", "r²SCAN+rVV10": 2.38, "HSE06+rVV10": 2.5, "rev-vdW-DF2": 2.01, "RPBE": 1.78}, {"member": "monolayer 1H-MoS₂", "r²SCAN+rVV10": 2.54, "HSE06+rVV10": 2.63, "rev-vdW-DF2": 2.19, "RPBE": 1.96}, {"member": "monolayer 1H-MoTe₂", "r²SCAN+rVV10": 2.33, "HSE06+rVV10": 2.52, "rev-vdW-DF2": 1.96, "RPBE": 1.74}, {"member": "monolayer 1H-NbS₂", "note": "In rev-vdW-DF2 a minimum away from the opening lies 0.19 eV deeper.", "rev-vdW-DF2": 2.76, "r²SCAN+rVV10": 3.04, "RPBE": 2.51}, {"member": "monolayer 1H-TaS₂", "note": "In rev-vdW-DF2 a minimum away from the opening lies 0.19 eV deeper.", "rev-vdW-DF2": 2.56, "r²SCAN+rVV10": 2.82, "RPBE": 2.3}, {"member": "monolayer 1H-WSe₂", "r²SCAN+rVV10": 2.05, "HSE06+rVV10": 2.08, "rev-vdW-DF2": 1.72, "RPBE": 1.46}, {"member": "monolayer 1H-WS₂", "r²SCAN+rVV10": 2.19, "HSE06+rVV10": 2.21, "rev-vdW-DF2": 1.88, "RPBE": 1.63}, {"member": "monolayer 1T-HfS₂", "note": "In r²SCAN+rVV10 a minimum away from the opening lies 0.22 eV deeper.", "r²SCAN+rVV10": 2.16, "HSE06+rVV10": 2.19, "rev-vdW-DF2": 1.89, "RPBE": 1.71}, {"member": "monolayer 1T-PtSe₂", "r²SCAN+rVV10": 2.59, "HSE06+rVV10": 2.59, "rev-vdW-DF2": 2.26, "RPBE": 1.97}, {"member": "monolayer 1T-PtS₂", "r²SCAN+rVV10": 2.67, "HSE06+rVV10": 2.69, "rev-vdW-DF2": 2.32, "RPBE": 2.05}, {"member": "monolayer 1T-SnS₂", "r²SCAN+rVV10": 2.77, "HSE06+rVV10": 2.64, "rev-vdW-DF2": 2.58, "RPBE": 2.29}, {"member": "monolayer 1T-TiS₂", "r²SCAN+rVV10": 3.02, "HSE06+rVV10": 2.98, "rev-vdW-DF2": 2.71, "RPBE": 2.5}, {"member": "monolayer 1T-ZrS₂", "note": "In r²SCAN+rVV10 a minimum away from the opening lies 0.09 eV deeper.", "r²SCAN+rVV10": 2.43, "HSE06+rVV10": 2.27, "rev-vdW-DF2": 2.26, "RPBE": 2.06}, {"member": "monolayer GaS", "r²SCAN+rVV10": 1.94, "HSE06+rVV10": 1.81, "rev-vdW-DF2": 1.71, "RPBE": 1.45}, {"member": "monolayer GaSe", "r²SCAN+rVV10": 1.87, "HSE06+rVV10": 1.76, "rev-vdW-DF2": 1.62, "RPBE": 1.36}, {"member": "monolayer InSe", "r²SCAN+rVV10": 2.11, "HSE06+rVV10": 1.99, "rev-vdW-DF2": 1.86, "RPBE": 1.61}], "agreement": {"margin": 0.1, "all methods": {"on_each_member's_sign": {"agree": 16, "disagree": 0}, "on_each_pair's_order": {"agree": 91, "disagree": 2, "too_close_to_tell": 27}}, "rev-vdW-DF2 against r²SCAN+rVV10": {"on_each_member's_sign": {"agree": 16, "disagree": 0}, "on_each_pair's_order": {"agree": 99, "disagree": 0, "too_close_to_tell": 21}, "mean_difference": -0.289, "mean_absolute_difference_as_percent_of_the_mean_size": 11.9, "mean_absolute_difference_in_changes_between_members_as_percent_of_their_mean_size": 16.5}, "RPBE against r²SCAN+rVV10": {"on_each_member's_sign": {"agree": 16, "disagree": 0}, "on_each_pair's_order": {"agree": 99, "disagree": 0, "too_close_to_tell": 21}, "mean_difference": -0.533, "mean_absolute_difference_as_percent_of_the_mean_size": 21.9, "mean_absolute_difference_in_changes_between_members_as_percent_of_their_mean_size": 17.8}, "HSE06+rVV10 against r²SCAN+rVV10": {"on_each_member's_sign": {"agree": 14, "disagree": 0}, "on_each_pair's_order": {"agree": 73, "disagree": 0, "too_close_to_tell": 18}, "mean_difference": -0.0136, "mean_absolute_difference_as_percent_of_the_mean_size": 3.6, "mean_absolute_difference_in_changes_between_members_as_percent_of_their_mean_size": 31.5}}}]}